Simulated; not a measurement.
{"formula": "LaPtSb", "space_group": "F-43m", "property": "refractive index and optical absorption", "method": {"name": "r²SCAN+rVV10 by independent particles, moved to HSE06's gap, without excitons, local fields, phonons or spin–orbit coupling", "program": "dft", "known_error": "In our tests on 54 crystals with direct gaps over 1.2 eV, it missed the refractive index measured below the gap by 3% on average, while Abbe numbers were about a quarter too high, and absorption near the edge was often only half the measured."}, "notes": ["The onsets share the error of HSE06's gap. In our tests on nine compounds of Pd, Pt or Ir without moments, none an oxide, fluoride or chloride, HSE06 missed the measured gap by 0.3 eV on average, either way.", "The remaining notes are on the crystal's structure and ground state.", "The ground state's two gaps alone don't show whether spin–orbit coupling has inverted the bands.", "Without spin–orbit coupling, a narrow gap in r²SCAN+rVV10 of a compound of Sb, Te, Hg or Tl can be too wide as well as too narrow.", "With spin–orbit coupling a gap in r²SCAN+rVV10 is usually too narrow, unless the bands are inverted, so it needn't be nearer the real one than the gap without."], "caution": "Some of these results are doubtful; see the notes after them.", "structure": {"cell": {"a": 6.809}, "sites": [["La", "4a", 0, 0, 0], ["Pt", "4c", 0.25, 0.25, 0.25], ["Sb", "4b", 0.5, 0.5, 0.5]], "relaxed_in": "r²SCAN+rVV10", "starting_structure": "a calculated one from the Alexandria database"}, "values": {"refractive_index_at_long_wavelengths": 4.1, "electronic_permittivity": 16.8, "refractive_index_at_589_nm": 5.6, "abbe_number": null, "onset_of_direct_absorption_at_1_per_μm_eV": 0.94, "onset_above_band_gap_eV": 0.06, "onset_of_direct_absorption_at_10_per_μm_eV": 1.62, "direct_absorption_at_589_nm_per_μm": 35, "efficiency_of_an_ideal_solar_cell_0.5_μm_thick_by_direct_absorption_percent": 26.9}, "ground_state": {"method": "r²SCAN+rVV10", "program": "dft", "energy_above_hull_meV_per_atom": 55, "magnetic_order": "none"}, "notes_on_the_results": {"notes": ["Every transition is moved up by 0.48 eV, which makes the least direct gap 0.88 eV, as in HSE06. That is also its band gap.", "The transition across r²SCAN+rVV10's least direct gap, at Γ, is allowed: its Kane energy 2|p|²/m is 10.47 eV, as a mean over polarisations. That is summed over the 3 transitions within about 0.03 eV of the lowest.", "Up to 8 eV, the mean ε₂, smoothed by 0.1 eV, has peaks of 32 at 2.4 eV and 17 at 4.8 eV.", "Light of 589 nm lies above the direct gap, so the index there is the real part of a complex one, which we haven't tested and which can change fast with the wavelength. The index doesn't rise from 656 nm to 486, where it is 5.39 and 3.91, so it has no Abbe number.", "Sunlight (AM1.5G) offers 52.1 mA/cm² above the band gap of 0.88 eV, of which a film 500 nm thick on a mirror, with no reflection at its front, absorbs 49.4. With only the radiative loss of a perfect absorber with that gap, a film's efficiency would be 26.9%. That is as uncertain as the absorption near the edge.", "The shift exceeds the gap that it corrects, so the strength of the absorption near the edge is uncertain. r²SCAN+rVV10 misplaces the f levels of La, so the transitions from or to them are unreliable.", "Spin–orbit coupling, which is left out, narrows the least direct gap by 0.22 eV, and may move the onsets by as much.", "The remaining notes are on the crystal's structure and ground state.", "The crystal lies 55 meV per atom above another structure of this formula, one built by analogy with a form of PrPtSb, in space group P6_3mc."]}, "run_times": {"this_property": ["HSE06 single point with band energies (3 atoms, 6×6×6 k-mesh, bands at 1 k-point): 5 s on 16 vCPUs (AMD EPYC).", "r²SCAN+rVV10 single point with independent-particle optics (3 atoms, 432 k-points, 55 bands, k·p interpolation between the k-points): 12 s on 4 vCPUs (AMD EPYC).", "r²SCAN+rVV10 single point with independent-particle optics (3 atoms, 432 k-points, 1 k-point for the optics, 22 empty bands): 6 s on 4 vCPUs (AMD EPYC).", "Together these used 2.5 vCPU-minutes."]}}